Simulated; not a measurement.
{"formula": "Ag2ZnAlF7", "space_group": "Imma", "property": "orbital make-up of the electronic states", "method": {"name": "r²SCAN, with Löwdin's projections of the states", "program": "our DFT code", "known_error": "In our tests on 61 crystals, our DFT code and VASP agreed within 0.05 eV on a centre and 1 point on a share nine times in ten, but another choice of orbitals often changes a share by 10 to 60% of itself, and typically moves a centre by 0.1 eV, or by 0.3 for an early metal's d and 0.7 for a metal's p."}, "notes": ["Our DFT code projects the states on free atoms' orbitals, made orthogonal by Löwdin's method, and our own script averages over energy, so counts and shares are approximate.", "A shell's centre is the mean energy of the middle 80% of its filled states, over all its element's atoms, and its marks are the means around their 10% and 90% points. Its count includes its share of the bonds, so a formally empty shell has one too.", "What a shell has below the lowest energy that is counted, as in the 2s bands of N, O and F, is left out, so its count can be short.", "In our tests against measurement (in arXiv:1505.05245 and arXiv:2007.11150), r²SCAN put the d states of Zn and Cd 1.6 to 3.2 eV too high.", "Energies are from the valence-band top, and states are counted down to −12 eV, or −17 for Zn 3d. A shell may have gaps between its marks, so its centre is a mean and needn't be a level. Weight in a distant band can pull a mark far out, and the centre too.", "The shares of the highest filled and the lowest empty state are means over any states that are degenerate with them. Those within 0.3 eV can differ, since a flatter band nearby can outweigh that state.", "The remaining notes are on the crystal's structure and ground state.", "r²SCAN puts Cu's and Ag's filled d levels too high, so such a compound's gap is typically 1 to 2 eV too narrow, and can close."], "caution": "Some of these results are doubtful; see the notes after them.", "structure": {"cell": {"a": 7.204, "b": 10.119, "c": 7.611}, "sites": [["Ag", "4a", 0, 0, 0], ["Ag", "4c", 0.25, 0.25, 0.25], ["Zn", "4d", 0.25, 0.25, 0.75], ["Al", "4b", 0, 0, 0.5], ["F", "4e", 0, 0.25, 0.8639], ["F", "8h", 0, 0.0868, 0.2893], ["F", "16j", 0.1801, 0.1105, 0.5718]], "relaxed_in": "r²SCAN", "starting_structure": "a calculated one from the Materials Cloud three-dimensional crystals database, as copied in the data set Massive Atomic Diversity"}, "values": {"filled_shells": {"Ag 4d": {"electrons_per_atom": 10.0, "centre_eV": -0.9, "lower_mark_eV": -2.3, "upper_mark_eV": -0.3}, "Zn 3d": {"electrons_per_atom": 10.0, "centre_eV": -3.95, "lower_mark_eV": -5.8, "upper_mark_eV": -2.0}, "Al 3p": {"electrons_per_atom": 0.5, "centre_eV": -5.45, "lower_mark_eV": -6.5, "upper_mark_eV": -3.2}, "F 2p": {"electrons_per_atom": 5.7, "centre_eV": -4.25, "lower_mark_eV": -6.2, "upper_mark_eV": -2.4}}, "shares_within_0.3_eV_of_the_valence_band_top_percent": {"Ag 4d": 83, "F 2p": 16, "the rest": 1}, "shares_within_0.3_eV_of_the_conduction_band_bottom_percent": {"F 2p": 4, "Ag 4d": 1, "Al 3p": 1, "the rest": 94}, "shares_of_the_highest_filled_state_percent": {"Ag 4d": 81, "F 2p": 18, "the rest": 1}, "shares_of_the_lowest_empty_state_percent": {"F 2p": 2, "Ag 4d": 1, "the rest": 97}}, "ground_state": {"method": "r²SCAN", "program": "our DFT code", "energy_above_hull_meV_per_atom": 1, "magnetic_order": "none"}, "notes_on_the_results": {"notes": ["The rest of the states lies in shells that aren't named, such as most elements' outer s, or in no orbital, as between the atoms. At the conduction-band bottom it is so large that the named shells are a poor description. Most metals' empty p shells aren't projected on, so their neighbours' counts and shares take in part of that weight."]}, "run_times": {"this_property": ["Our DFT code, r²SCAN single point with density of states (22 atoms, 5×5×5 k-mesh, 10×10×10 k-mesh for the density of states): 30 s on 16 vCPUs (AMD EPYC)."]}}